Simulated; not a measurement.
{"fragment": "O2", "formula": "O2", "face": "Mo₃Si(110)", "about": "Part of a network of reactions for the thermal atomic layer deposition of Mo3Si on itself. The slab was cut from the crystal at rev-vdW-DF2's lattice (a = 4.891 Å), and is 6.7 Å thick, with its lowest 44% of atoms held and Si outermost. In rev-vdW-DF2 it had the lowest surface energy of 15 endings of 5 low-index faces that aren't polar, each in its smallest cell, at chemical potentials midway between those of the film's equilibria with its two neighbouring solids. In rev-vdW-DF2's tests of this slab with Cl, CO and an adatom, a finer k-mesh than the energies' moved an energy of adsorption by up to 0.008 eV (0.5%), a wider cell (where the site was the same) by 0.005 eV (0.3%), and more held layers by 0.05 eV (3.1%), where the percentages are of those energies' mean size.", "method": "Plane-wave PAW DFT. rev-vdW-DF2 made the structures and vibrations, from starts that learned potentials proposed, and r²SCAN+rVV10, optB88-vdW and RPBE are single points on those structures. optB88-vdW is close kin to rev-vdW-DF2, so their agreement shows little, and RPBE has no dispersion, so it binds large fragments too weakly. A star marks what is adsorbed. Each fragment is alone in its cell on a clean face, where a film that grows is crowded and rough. Energies are electronic, with no zero-point energy unless they say so. The slab is Mo48Si24, with its lowest 32 atoms held, in a cell of 1.35 nm² by 22.5 Å, with a dipole correction. Its k-mesh is 2×2 shifted for structures and 3×3 shifted for energies, which are extrapolated from a Gaussian smearing of 0.2 eV. Each energy had a search for lower electronic states. rev-vdW-DF2's also tested for a magnet, and the other methods have spin only where it found one. Free molecules and solids were relaxed in rev-vdW-DF2 too, in cells and meshes of their own, and each method has one cutoff for them and the slab. Atoms count as bonded within 1.22 times the sum of their covalent radii plus 0.1 Å, and hollows of different stacking aren't told apart. Wavenumbers are with the slab held still, so by the reduced mass the stretch of a bond to one of its atoms is too low, by up to about half where that atom is much the lighter.", "search": "The learned potential PET-MAD relaxed 40 starts, which were made by bringing the free molecule down onto the face, and as that could put its centre on the slab, 24 more that were docked. It then tried 16 changes to the lowest. Another learned potential relaxed 48 more starts. DFT relaxed 2 of the proposed structures.", "known_errors": ["Against 9 binding energies of H, O and small molecules on Ru, Rh and Ir, derived from measurements, the mean absolute error was 0.33 eV (29% of the mean size) in rev-vdW-DF2, 0.49 (43%) in r²SCAN+rVV10, 0.33 (29%) in optB88-vdW and 0.29 (25%) in RPBE. In rev-vdW-DF2, all of them were too strong. RPBE's error is mostly that of NH₃ and two alkanes, which it binds too weakly or not at all. In rev-vdW-DF2, 7 differences between them of over 0.2 eV (0.61 on average) were 25% off, and 100% had the right sign. So rev-vdW-DF2 missed our pass mark (0.2 eV and 25%, with differences under 50% off and 85% right in sign). Trends between faces are barely tested. No measured case had a halogen, a precursor or a large ligand, or was on Mo or a compound.", "A random 75 early fragments were searched again, about three times as hard and from another seed. In rev-vdW-DF2 that found a state over 0.1 eV lower (3% of a mean formation energy) in 6 of them, by at most 0.8 eV. The larger ones among them had had about 50 to 65 starts on PET-MAD, where later ones have 112."], "first_starts_that_became_something_else_on_PET-MAD": {"2 O*": 38}, "adsorption_energy_eV": {"reaction": "O2(g) → O2*", "unpaired_electrons_in_the_gas": 2, "rev-vdW-DF2": -2.5, "r²SCAN+rVV10": -2.35, "optB88-vdW": -2.59, "RPBE": -1.83, "range": "0.76 eV, 33% of their mean size (0.24 eV without RPBE)", "signs": "agree"}, "formation_energy_eV": {"reaction": "2 H2O(g) → O2* + 2 H2(g)", "rev-vdW-DF2": 2.35, "r²SCAN+rVV10": 2.62, "optB88-vdW": 2.18, "RPBE": 2.89, "range": "0.71 eV, 28% of their mean size (0.44 eV without RPBE)", "signs": "agree"}, "desorption": {"about": "Whole, by detailed balance with an ideal gas, assuming that every collision sticks with no barrier, on 15 sites a nm². It may react sooner. The adsorbate's atoms vibrate harmonically on a rigid slab, with imaginary modes and those under 50 cm⁻¹ raised to that, which understates the entropy of what is loosely bound.", "°C": [200, 300, 400], "rev-vdW-DF2_zero_point_change_on_adsorbing_eV": 0.04, "free_energy_of_adsorption_at_10_Pa_eV": {"rev-vdW-DF2": [-1.3, -1.06, -0.81], "r²SCAN+rVV10": [-1.14, -0.9, -0.66], "optB88-vdW": [-1.38, -1.14, -0.9], "RPBE": [-0.63, -0.38, -0.14]}, "log10_rate_constant_per_s": {"rev-vdW-DF2": [-9.7, -5.2, -2.0], "r²SCAN+rVV10": [-8.0, -3.8, -0.8], "optB88-vdW": [-10.6, -5.9, -2.6], "RPBE": [-2.5, 0.8, 3.0], "range": [8.1, 6.7, 5.6], "range_without_RPBE": [2.6, 2.1, 1.8]}}, "in_rev-vdW-DF2": {"bonded": "O to 1 Mo; O to 1 Si", "bonds_to_the_slab_Å": {"O1–Mo(s)": [1.95], "O2–Si(s)": [1.72]}, "own_bonds_Å": {"O1–O2": 1.49}, "bader_charge_e": -1.3, "bader_charges_e": {"O1": -0.5, "O2": -0.8}, "work_function_eV": {"clean": 4.7, "with_it": 5.12}, "d_band_centre_of_the_bonded_atoms_when_clean_eV": -0.28, "largest_move_of_a_slab_atom_Å": 0.2, "wavenumbers_cm-1": "102 197 219 481 555 607", "poses_and_their_eV_above_it_on_the_structures_mesh": [["O to 1 Mo; O to 1 Si", 0.0], ["O to 1 Mo and 1 Si; O to 1 Mo", 0.21]], "structure_Å": "O1 0.00 0.00 1.39; O2 1.26 -0.75 1.66; Mo(s) -0.58 -0.09 -0.47; Si(s) 1.85 -1.09 0.08"}, "run_times": ["a search for a fragment's poses with the learned potential PET-MAD (74 atoms): 225 s on 16 vCPUs (AMD EPYC).", "relaxations with a learned potential, and not DFT (74 atoms): 7 s on one shared H100.", "rev-vdW-DF2 relaxation of a slab, 3 runs (72 to 74 atoms): 31 to 130 s each on 16 vCPUs (AMD EPYC).", "rev-vdW-DF2 single point on a slab, with a search for lower electronic states, 3 runs (72 to 74 atoms): 19 to 549 s each on 16 vCPUs (AMD EPYC).", "r²SCAN+rVV10 single point on a slab, with a search for lower electronic states, 2 runs (72 to 74 atoms): 95 to 180 s each on 16 vCPUs (AMD EPYC).", "optB88-vdW single point on a slab, with a search for lower electronic states, 2 runs (72 to 74 atoms): 30 to 63 s each on 16 vCPUs (AMD EPYC).", "RPBE single point on a slab, with a search for lower electronic states, 2 runs (72 to 74 atoms): 39 to 52 s each on 16 vCPUs (AMD EPYC).", "rev-vdW-DF2 force constants of an adsorbate by finite differences in the DFT code (74 atoms): 247 s on 16 vCPUs (AMD EPYC)."]}